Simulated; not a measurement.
{"capacitor": "A film of polar (Pca2₁) Hf₀.₅Zr₀.₅O₂ (001), 8 cation planes thick, at the polar bulk's lattice, between O-ended IrO₂(100) electrodes, with 1 O added for each outermost cation at the top face", "model": "It's a periodic stack at 0 K, which starts as one domain with abrupt, coherent interfaces, though the search may move their outermost anions. One slab of the electrode joins the film's top to the next image's bottom, which shorts the capacitor. The cell's area is 79.2 Å², each plane has 6 of the film's cations, and the electrodes are strained onto it. The alloy is one ordered arrangement, with the same composition in every layer, so its gap can differ from a random alloy's. Unless a change is named, the film starts stoichiometric, with each face ending in half of a plane of O, one for each outermost cation. Polarisation is counted from the cubic fluorite's, with every O kept between its two planes of cations.", "method": "Plane-wave PAW DFT in VASP 6.6.1 at 520 eV, with 2 irreducible k-points, Gaussian smearing of 0.15 eV and no spin. For each face the learned potential PET-MAD proposed structures, from a basin-hopping search of the registry and the outermost atoms' places, at one orientation of the electrode. Where it found several low ones, they were ranked by three DFT steps each, in a film of 6 cation planes whose middle was held as in the bulk. The whole stack's atoms and its third cell vector were then relaxed in r²SCAN+rVV10, with PET-MAD proposing the steps. Every other method is a single point on that structure. A barrier is the distance from the Fermi level to the film's band edge, extrapolated to its outermost cations along the straight line of the electrostatic potential at its middle's atoms, whose slope is the field. In a polar (001) fluorite that line is fitted with a tail from each face, which falls to 31% a plane, so its field is the one that the middle would have without the faces' distortions. r²SCAN+rVV10's edges are those of a crystal that repeats the film's middle, on a Γ-centred mesh and without spin–orbit coupling. Each other method's edges are those, moved by its difference from r²SCAN+rVV10 in the bulk. r²SCAN+rVV10, PBEsol, LDA and RPBE, whose gaps are too small, are each self-consistent in the whole stack, as is TASK, whose gap is wider. The values with HSE06's edges keep r²SCAN+rVV10's potential and Fermi level in the stack. The polarisation is the Berry phase of the crystal that repeats the middle, and the displacement field adds the electrons' response to the film's field, by PBEsol's optical permittivity. A layer's offset is null where it lacks a fifth or more of the bulk's anions. A contact is a pair within 1.2 times the sum of its covalent radii, and isn't a bond where anions lie between two metals.", "known_errors": "These ideal interfaces miss our marks against measured ones, which are rough, oxidised and full of defects. Our 52 barriers with HSE06's edges are a mean of 0.6 eV (28%) off, counting three that we couldn't calculate as wholly wrong, and their changes between electrodes 0.47 eV (94%), with 71% of signs right. In GaN the Fermi level always came out too near the valence band, by up to 1.2 eV. In our own tests, HSE06 in the whole stack differed from its edges alone by a mean of 0.15 eV, and by up to 0.7 (25%). An electrode twice as thick moved two stacks' barriers by up to 0.07 eV (3%), and Quantum ESPRESSO matched VASP's PBEsol barriers to a mean of 0.01 eV (under 1%). The barriers' changes on switching also miss our mark. Eight are a mean of 0.7 eV (130%) from measured ones, which is worse than guessing no change. SrRuO₃'s screening length on BaTiO₃ is 2.1 and 3.4 times two measured ones. An electrode twice as thick moved two stacks' changes by 0.05 eV (14 and 10%). The four built-in voltages that we checked against measurements were a mean of 1.3 V (about 190%) off, and two had the wrong sign. These energies have no measured values to be checked against. Faces of nearly the same energy can have very different barriers, and the search can miss a lower one. Between HfO₂, Hf₀.₅Zr₀.₅O₂ and ZrO₂ on one electrode, beyond the usual shift between those films, 30% of the barriers differed by over 0.25 eV (14% of their mean), and the worst by 2.5 eV, which can reverse the change on switching. So such a difference may come from the face that was found, and not from the film or electrode.", "numerical_checks": {"polarised_upwards": "The relaxation took 7 DFT points, and left a largest force of 0.023 eV/Å. With the faces' tails fitted, r²SCAN+rVV10's voltage across the film, as the top's barrier less the bottom's, is 1.35 V, where a plain line gives 0.89. A single point with spin ended with moments of up to 0.71 µB, on Ir, and an energy 0.251 eV a cell lower. A finer k-mesh moves PBEsol's barriers by up to 0.012 eV (0.3% of its gap), and the voltage across the film from 1.299 to 1.312 V (by 1%). Spin moves r²SCAN+rVV10's barriers by up to 0.026 eV (0.6% of its gap), and the voltage across the film from 1.353 to 1.405 V (by 4%).", "polarised_downwards": "The relaxation took 7 DFT points, and left a largest force of 0.026 eV/Å. With the faces' tails fitted, r²SCAN+rVV10's voltage across the film, as the top's barrier less the bottom's, is 2.04 V, where a plain line gives 2.01. A single point with spin, repeated with a tighter tolerance as it hadn't settled, ended with moments of up to 0.45 µB, on Ir, and an energy 0.099 eV a cell lower. A finer k-mesh moves PBEsol's barriers by up to 0.008 eV (0.2% of its gap), and the voltage across the film from 1.880 to 1.875 V (by 0%). Spin moves r²SCAN+rVV10's barriers by up to 0.010 eV (0.2% of its gap), and the voltage across the film from 2.040 to 2.042 V (by 0%)."}, "doubts": ["Some of these results are doubtful; see the notes after them."], "the_film's_bulk": {"lattice": "stress-free", "atoms_in_its_cell": 12, "that_cell's_r²SCAN+rVV10_edges_A": [5.245, 5.035, 5.057], "angles_deg": [90.0, 90.0, 90.0], "gaps_eV": {"r²SCAN+rVV10": 4.59, "PBEsol": 4.03, "LDA": 3.97, "RPBE": 4.14, "TASK": 5.33, "HSE06": 5.75}, "the_polar_phase's_r²SCAN+rVV10_polarisation_across_the_film_uC_per_cm2": 54.7, "its_PBEsol_optical_permittivity": 5.22}, "the_electrodes": {"crystal": "rutile IrO₂", "face": "O-ended IrO₂(100)", "r²SCAN+rVV10_bulk_a_b_c_A": [4.493, 4.493, 3.176], "principal_strains_to_fit_the_film_percent": [-2.9, -4.7], "atomic_planes": 15, "atoms_in_its_first_plane": {"O": 6}}, "on_switching": {"about": "Each polarity has its own lowest interfaces, so these include any change in their bonding or registry, which a real electrode may not follow. The effective screening length is ε₀ times the barrier's change over the displacement field's, and is negative where that bonding outweighs the imperfect screening.", "the_bottom_electrode": {"electron_barrier_with_the_polarisation_pointing_away_less_towards_it_eV": {"r²SCAN+rVV10": 1.9, "PBEsol": 1.73, "LDA": 1.76, "RPBE": 1.77, "TASK": 2.07, "the_methods_agree_in_sign": "yes", "PBEsol_on_a_finer_k-mesh": 1.72, "r²SCAN+rVV10_with_spin": 1.89}, "r²SCAN+rVV10_effective_screening_length_A": 0.18}, "the_top_electrode": {"electron_barrier_with_the_polarisation_pointing_away_less_towards_it_eV": {"r²SCAN+rVV10": -1.21, "PBEsol": -1.15, "LDA": -1.14, "RPBE": -1.16, "TASK": -1.35, "the_methods_agree_in_sign": "yes", "PBEsol_on_a_finer_k-mesh": -1.16, "r²SCAN+rVV10_with_spin": -1.25}, "r²SCAN+rVV10_effective_screening_length_A": -0.115}, "built-in_voltage_as_the_top's_electron_barrier_less_the_bottom's_interpolated_to_no_displacement_field_V": {"r²SCAN+rVV10": 1.86, "PBEsol": 1.73, "LDA": 1.73, "RPBE": 1.74, "TASK": 2.02, "the_methods_agree_in_sign": "yes"}, "mean_of_the_two_electron_barriers_upwards_less_downwards_eV": {"r²SCAN+rVV10": 1.56, "PBEsol": 1.44, "LDA": 1.45, "RPBE": 1.46, "TASK": 1.71, "the_methods_agree_in_sign": "yes"}, "energy_polarised_upwards_less_downwards_J_per_m2": {"r²SCAN+rVV10": -0.92, "PBEsol": -1.05, "LDA": -1.03, "RPBE": -1.02, "the_methods_agree_in_sign": "yes", "PBEsol_on_a_finer_k-mesh": -1.06, "r²SCAN+rVV10_with_spin": -0.95}, "r²SCAN+rVV10_voltage_on_the_top_electrode_that_would_make_both_equally_stable_to_first_order_V": 0.98}, "what_the_change_does": {"about": "These are against the same capacitor with no change. The changed face was searched afresh, so they include any change in its reconstruction or registry, which can outweigh a small change's own effect. The O comes from O₂ at 0 K, with no zero-point energy or correction of the molecule's binding.", "without_the_change": "It stays polar, with 58% of the bulk's polarisation across its middle, though at a face it became distorted.", "polarised_upwards": {"outcome": "It stays polar, with 121% of the bulk's polarisation across its middle.", "shift_of_the_top's_electron_barrier_eV": {"r²SCAN+rVV10": 3.29, "PBEsol": 3.07, "LDA": 3.07, "RPBE": 3.09, "TASK": 3.59, "the_methods_agree_in_sign": "yes"}, "energy_of_the_change_eV_for_each_atom_added": {"r²SCAN+rVV10": -0.18, "PBEsol": -0.33, "LDA": -0.65, "RPBE": 0.15, "the_methods_agree_in_sign": "no", "PBEsol_on_a_finer_k-mesh": -0.34, "r²SCAN+rVV10_with_spin": -0.2}}, "polarised_downwards": {"outcome": "It stays polar, with 54% of the bulk's polarisation across its middle, though at a face it became distorted.", "shift_of_the_top's_electron_barrier_eV": {"r²SCAN+rVV10": 0.27, "PBEsol": 0.25, "LDA": 0.26, "RPBE": 0.26, "TASK": 0.3, "the_methods_agree_in_sign": "yes"}, "energy_of_the_change_eV_for_each_atom_added": {"r²SCAN+rVV10": 0.58, "PBEsol": 0.53, "LDA": 0.19, "RPBE": 0.99, "the_methods_agree_in_sign": "yes", "PBEsol_on_a_finer_k-mesh": 0.54, "r²SCAN+rVV10_with_spin": 0.58}}}, "polarised_upwards": {"outcome": "It stays polar, with 121% of the bulk's polarisation across its middle.", "between_the_outermost_cation_planes_A": 17.43, "barriers_at_the_bottom_and_top_eV": {"HSE06's edges on r²SCAN+rVV10's line-up": {"for_electrons": [4.16, 5.51], "for_holes": [1.65, 0.3]}, "r²SCAN+rVV10": {"for_electrons": [3.74, 5.09], "for_holes": [0.92, -0.43]}, "PBEsol": {"for_electrons": [3.2, 4.5], "for_holes": [0.89, -0.41]}, "LDA": {"for_electrons": [3.17, 4.45], "for_holes": [0.86, -0.42]}, "RPBE": {"for_electrons": [3.33, 4.61], "for_holes": [0.87, -0.41]}, "TASK": {"for_electrons": [4.36, 5.85], "for_holes": [1.02, -0.46]}, "PBEsol_on_a_finer_k-mesh": {"for_electrons": [3.19, 4.5], "for_holes": [0.9, -0.41]}, "r²SCAN+rVV10_with_spin": {"for_electrons": [3.71, 5.12], "for_holes": [0.95, -0.46]}}, "upward_field_in_the_film_MV_per_cm": {"r²SCAN+rVV10": 7.8, "PBEsol": 7.5, "LDA": 7.3, "RPBE": 7.4, "TASK": 8.5}, "r²SCAN+rVV10_in_the_middle": {"upward_polarisation_of_its_structure_at_no_field_uC_per_cm2": 66.0, "upward_displacement_field_uC_per_cm2": 69.6, "strain_across_the_film_percent": -0.7}, "r²SCAN+rVV10_cation_planes_from_the_bottom": {"height_A": [0.0, 2.53, 5.06, 7.58, 10.09, 12.6, 15.06, 17.43], "cations'_offset_above_their_layer's_anions_A": [null, 0.32, 0.34, 0.34, 0.35, 0.37, 0.39, 0.35], "that_offset_in_the_bulk_A": [0.29, 0.29, 0.29, 0.29, 0.29, 0.29, 0.29, 0.29], "states_at_the_Fermi_level_per_eV_and_cation": [0.06, 0.0042, 0.00067, 0.0003, 0.0011, 0.0021, 0.0056, 0.046], "nearest_phase_of_each_pair_of_neighbouring_layers": ["polar upwards", "polar upwards", "polar upwards", "polar upwards", "polar upwards", "polar upwards", "polar upwards, but distorted"], "cations'_mean_Bader_charge_e": [2.65, 2.66, 2.67, 2.67, 2.67, 2.67, 2.67, 2.64]}, "r²SCAN+rVV10_interfaces": {"bottom": {"outermost_cations_to_the_electrode's_first_plane_A": 1.83, "that_plane's_buckling_A": 0.34, "outermost_non-metals'_heights_beyond_those_cations_A": {"O": [1.18, 1.28, 1.31, 1.35, 1.41, 1.65]}, "contacts_from_the_film_to_the_electrode": [{"pair": "O–Ir", "per_nm2": 7.6, "shortest_and_mean_A": [1.84, 1.91]}, {"pair": "Hf–O", "per_nm2": 6.3, "shortest_and_mean_A": [2.23, 2.49]}, {"pair": "Zr–O", "per_nm2": 5.0, "shortest_and_mean_A": [2.24, 2.43]}, {"pair": "Zr–Ir", "per_nm2": 6.3, "shortest_and_mean_A": [2.98, 3.36]}, {"pair": "Hf–Ir", "per_nm2": 6.3, "shortest_and_mean_A": [3.11, 3.31]}], "Bader_charge_of_the_electrode's_nearer_half_e_per_nm2": 0.06, "outermost_non-metals'_mean_Bader_charges_e": {"O": -1.02}, "search": "PET-MAD relaxed 192 structures, and DFT tried 4. In J/m² over the chosen one they had 0.00, 0.00, 0.02, 0.09 in r²SCAN+rVV10, roughly, and 0.00, 0.00, 0.01, 0.06 on PET-MAD."}, "top": {"outermost_cations_to_the_electrode's_first_plane_A": 2.34, "that_plane's_buckling_A": 0.41, "outermost_non-metals'_heights_beyond_those_cations_A": {"O": [-0.23, -0.13, -0.11, -0.03, 0.09, 0.61, 1.39, 1.49, 1.7, 1.72, 1.8, 1.9]}, "contacts_from_the_film_to_the_electrode": [{"pair": "O–Ir", "per_nm2": 7.6, "shortest_and_mean_A": [1.81, 1.87]}, {"pair": "Hf–O", "per_nm2": 2.5, "shortest_and_mean_A": [2.21, 2.28]}, {"pair": "Zr–O", "per_nm2": 1.3, "shortest_and_mean_A": [2.25, 2.25]}, {"pair": "Zr–Ir", "per_nm2": 6.3, "shortest_and_mean_A": [3.24, 3.54]}, {"pair": "Hf–Ir", "per_nm2": 5.0, "shortest_and_mean_A": [3.34, 3.5]}], "bonds_between_non-metals": [{"pair": "O–O", "per_nm2": 1.3, "shortest_and_mean_A": [1.41, 1.41]}], "the_film_is_reconstructed_here": "Its atoms under the outermost cations lie up to 0.7 Å from the bulk's sites.", "Bader_charge_of_the_electrode's_nearer_half_e_per_nm2": 1.41, "outermost_non-metals'_mean_Bader_charges_e": {"O": -0.97}, "search": "PET-MAD relaxed 192 structures, and DFT tried 4. In J/m² over the chosen one they had 0.00, 0.07, 0.14, 0.10 in r²SCAN+rVV10, roughly, and 0.00, 0.06, 0.14, 0.16 on PET-MAD."}}, "r²SCAN+rVV10_structure": {"formula": "O162Hf24Zr24Ir30", "cell_A": [[5.245, 0.0, 0.0], [0.005, 15.105, 0.0], [-1.814, 3.095, 32.853]], "only_these_atoms_are_printed": "those from 0.7 Å inside the outermost cations' planes to 3.7 Å outside", "atoms_x_y_z_A": "O 0.79 4.94 -3.70; O 2.59 2.42 -3.62; O 4.43 14.97 -3.60; Ir 2.74 8.23 -2.87; Ir 1.08 10.72 -2.86; Ir 4.48 5.74 -2.81; Ir 0.98 3.20 -2.75; Ir 4.63 13.20 -2.72; Ir 2.86 0.67 -2.71; O 2.84 6.49 -1.95; O 1.13 9.00 -1.93; O 4.78 11.37 -1.89; O 4.59 4.01 -1.85; O 1.31 1.46 -1.75; O 2.23 11.49 -1.65; O 3.19 14.08 -1.62; O 0.23 6.43 -1.41; O 3.94 1.47 -1.35; O 0.55 13.82 -1.31; O 3.70 8.85 -1.28; O 1.77 4.02 -1.18; Hf 4.97 10.00 -0.08; Zr 2.32 12.72 -0.04; Hf 4.97 0.05 0.00; Zr 2.61 7.52 0.01; Hf 0.11 4.89 0.05; Zr 2.49 2.48 0.06; O 0.71 11.63 0.67; O 3.39 11.02 0.68; O 3.61 5.94 0.69; O 2.05 6.87 17.20; Hf 0.22 2.43 17.24; O 4.75 5.83 17.30; O 2.18 1.94 17.32; Zr 2.86 5.09 17.34; Zr 2.85 0.02 17.40; O 4.78 0.57 17.40; Hf 0.15 12.89 17.48; O 1.97 11.97 17.52; Zr 2.63 10.14 17.56; Hf 0.21 7.66 17.57; O 4.64 11.00 18.05; O 3.72 13.54 18.82; O 1.68 8.48 18.93; O 5.23 3.11 19.13; O 5.23 10.34 19.15; O 1.78 0.44 19.23; O 3.31 5.40 19.33; O 0.78 13.09 19.58; O 4.29 7.91 19.59; O 2.65 10.63 19.76; O 0.79 5.56 19.82; O 2.60 3.03 19.86; O 4.42 0.66 19.99; Ir 2.68 8.77 20.50; Ir 0.95 11.31 20.51; Ir 4.46 13.90 20.52; Ir 4.38 6.19 20.56; Ir 0.94 3.75 20.58; Ir 2.68 1.25 20.59"}}, "polarised_downwards": {"outcome": "It stays polar, with 54% of the bulk's polarisation across its middle, though at a face it became distorted.", "between_the_outermost_cation_planes_A": 17.89, "barriers_at_the_bottom_and_top_eV": {"HSE06's edges on r²SCAN+rVV10's line-up": {"for_electrons": [2.26, 4.3], "for_holes": [3.52, 1.48]}, "r²SCAN+rVV10": {"for_electrons": [1.84, 3.88], "for_holes": [2.79, 0.75]}, "PBEsol": {"for_electrons": [1.46, 3.34], "for_holes": [2.59, 0.71]}, "LDA": {"for_electrons": [1.42, 3.31], "for_holes": [2.59, 0.69]}, "RPBE": {"for_electrons": [1.56, 3.46], "for_holes": [2.6, 0.71]}, "TASK": {"for_electrons": [2.29, 4.5], "for_holes": [3.06, 0.86]}, "PBEsol_on_a_finer_k-mesh": {"for_electrons": [1.46, 3.34], "for_holes": [2.59, 0.72]}, "r²SCAN+rVV10_with_spin": {"for_electrons": [1.83, 3.87], "for_holes": [2.8, 0.75]}}, "upward_field_in_the_film_MV_per_cm": {"r²SCAN+rVV10": 11.4, "PBEsol": 10.5, "LDA": 10.6, "RPBE": 10.6, "TASK": 12.3}, "r²SCAN+rVV10_in_the_middle": {"upward_polarisation_of_its_structure_at_no_field_uC_per_cm2": -29.4, "upward_displacement_field_uC_per_cm2": -24.1, "strain_across_the_film_percent": 0.7}, "r²SCAN+rVV10_cation_planes_from_the_bottom": {"height_A": [0.0, 2.45, 5.01, 7.55, 10.1, 12.65, 15.19, 17.89], "cations'_offset_above_their_layer's_anions_A": [null, -0.16, -0.17, -0.17, -0.17, -0.17, -0.15, 0.12], "that_offset_in_the_bulk_A": [-0.29, -0.29, -0.29, -0.29, -0.29, -0.29, -0.29, -0.29], "states_at_the_Fermi_level_per_eV_and_cation": [0.046, 0.0027, 0.00015, 1.5e-05, 2.1e-05, 0.00026, 0.0024, 0.03], "nearest_phase_of_each_pair_of_neighbouring_layers": ["distorted", "polar downwards", "polar downwards", "polar downwards", "polar downwards", "polar downwards", "polar downwards, but distorted"], "cations'_mean_Bader_charge_e": [2.63, 2.66, 2.67, 2.67, 2.67, 2.67, 2.67, 2.66]}, "r²SCAN+rVV10_interfaces": {"bottom": {"outermost_cations_to_the_electrode's_first_plane_A": 1.57, "that_plane's_buckling_A": 0.5, "outermost_non-metals'_heights_beyond_those_cations_A": {"O": [0.82, 0.84, 0.92, 0.95, 1.06, 1.26]}, "contacts_from_the_film_to_the_electrode": [{"pair": "O–Ir", "per_nm2": 7.6, "shortest_and_mean_A": [1.9, 2.01]}, {"pair": "Hf–O", "per_nm2": 5.0, "shortest_and_mean_A": [2.04, 2.13]}, {"pair": "Zr–O", "per_nm2": 6.3, "shortest_and_mean_A": [2.07, 2.27]}, {"pair": "Hf–Ir", "per_nm2": 6.3, "shortest_and_mean_A": [2.68, 3.24]}, {"pair": "Zr–Ir", "per_nm2": 7.6, "shortest_and_mean_A": [2.96, 3.26]}], "the_film_is_reconstructed_here": "Its atoms under the outermost cations lie up to 0.8 Å from the bulk's sites.", "Bader_charge_of_the_electrode's_nearer_half_e_per_nm2": -2.01, "outermost_non-metals'_mean_Bader_charges_e": {"O": -1.14}, "search": "PET-MAD relaxed 192 structures, and DFT tried 4. In J/m² over the chosen one they had 0.00, 0.01, 0.07, 0.22 in r²SCAN+rVV10, roughly, and 0.00, 0.00, 0.04, 0.33 on PET-MAD."}, "top": {"outermost_cations_to_the_electrode's_first_plane_A": 2.19, "that_plane's_buckling_A": 0.62, "outermost_non-metals'_heights_beyond_those_cations_A": {"O": [-0.11, 0.47, 0.7, 0.78, 0.8, 0.92, 1.32, 1.34, 1.43, 1.54, 1.65, 1.69]}, "contacts_from_the_film_to_the_electrode": [{"pair": "O–O", "per_nm2": 3.8, "shortest_and_mean_A": [1.43, 1.45]}, {"pair": "O–Ir", "per_nm2": 7.6, "shortest_and_mean_A": [1.85, 1.95]}, {"pair": "Hf–O", "per_nm2": 1.3, "shortest_and_mean_A": [2.26, 2.26]}, {"pair": "Zr–O", "per_nm2": 3.8, "shortest_and_mean_A": [2.27, 2.49]}, {"pair": "Zr–Ir", "per_nm2": 5.0, "shortest_and_mean_A": [3.29, 3.36]}, {"pair": "Hf–Ir", "per_nm2": 3.8, "shortest_and_mean_A": [3.39, 3.58]}], "bonds_between_non-metals": [{"pair": "O–O", "per_nm2": 3.8, "shortest_and_mean_A": [1.44, 1.45]}], "the_film_is_reconstructed_here": "Its atoms under the outermost cations lie up to 0.7 Å from the bulk's sites.", "Bader_charge_of_the_electrode's_nearer_half_e_per_nm2": 1.33, "outermost_non-metals'_mean_Bader_charges_e": {"O": -0.76}, "search": "PET-MAD relaxed 192 structures, and DFT tried 4. In J/m² over the chosen one they had 0.00, 0.00, 0.20, 0.20 in r²SCAN+rVV10, roughly, and -0.16, 0.00, 0.02, 0.06 on PET-MAD."}}, "r²SCAN+rVV10_structure": {"formula": "O162Hf24Zr24Ir30", "cell_A": [[5.245, 0.0, 0.0], [0.005, 15.105, 0.0], [-0.789, -0.853, 33.026]], "only_these_atoms_are_printed": "those from 0.7 Å inside the outermost cations' planes to 3.7 Å outside", "atoms_x_y_z_A": "O 0.50 4.99 -3.53; O 2.24 2.51 -3.53; O 3.96 7.44 -3.51; O 3.99 15.06 -3.48; O 0.45 12.52 -3.41; O 2.26 9.99 -3.36; Ir 0.63 3.23 -2.67; Ir 2.40 0.75 -2.66; Ir 4.17 5.69 -2.65; Ir 4.08 13.31 -2.55; Ir 2.44 8.19 -2.52; Ir 0.64 10.77 -2.51; O 0.74 1.41 -1.81; O 2.41 14.08 -1.69; O 2.57 6.35 -1.64; O 4.18 3.94 -1.54; O 4.28 11.55 -1.43; O 1.02 9.11 -1.31; O 5.24 6.41 -1.26; O 3.40 1.49 -1.06; O 1.57 11.63 -0.95; O 3.59 8.73 -0.92; O 1.40 3.72 -0.84; O 4.77 14.16 -0.82; Hf 5.11 2.39 -0.25; Zr 2.77 4.97 -0.10; Zr 2.64 10.21 0.02; Hf 0.04 7.82 0.03; Zr 2.97 14.96 0.10; Hf 0.08 12.52 0.20; Zr 2.82 12.55 17.62; Hf 0.29 10.13 17.62; O 3.94 6.00 17.78; Hf 5.24 0.09 17.78; Hf 0.66 4.93 17.96; Zr 3.25 2.86 18.14; Zr 3.20 7.91 18.21; O 1.23 6.97 18.36; O 1.56 1.53 18.59; O 2.19 10.80 18.67; O 4.81 11.82 18.69; O 3.45 14.23 18.80; O 4.38 9.23 19.21; O 4.34 1.47 19.23; O 2.17 4.25 19.32; O 0.77 14.25 19.43; O 2.09 11.97 19.54; O 0.56 6.60 19.58; O 4.70 4.00 19.64; O 1.58 1.63 20.06; O 4.94 11.72 20.14; O 3.16 6.74 20.15; O 3.34 14.25 20.23; O 1.51 9.10 20.26; Ir 5.07 2.33 20.83; Ir 3.27 4.87 20.84; Ir 5.08 9.86 20.96; Ir 1.57 14.92 20.96; Ir 3.29 12.39 21.03; Ir 1.54 7.37 21.06"}}, "notes_on_the_results": {"doubts": ["With the film polarised upwards, in r²SCAN+rVV10 a band edge at a face is past the Fermi level, so carriers have spilled into the film. "]}, "run_times": ["r²SCAN+rVV10 relaxation of the film's bulk crystal in VASP (12 atoms): 974 s on 32 vCPUs (AMD EPYC).", "r²SCAN+rVV10, PBEsol, LDA, RPBE, TASK band edges of the film's bulk crystal in VASP (12 atoms): 110 s on 32 vCPUs (AMD EPYC).", "HSE06 band edges of the film's bulk crystal in VASP (12 atoms): 2,856 s on 32 vCPUs (AMD EPYC).", "r²SCAN+rVV10 Berry phases and PBEsol optical permittivity of the film's bulk crystal in VASP (12 atoms): 1,084 s on 32 vCPUs (AMD EPYC).", "r²SCAN+rVV10 relaxation of an electrode's bulk crystal in VASP (6 atoms): 997 s on 16 vCPUs (AMD EPYC).", "r²SCAN+rVV10 relaxation and single points of a molecule in VASP (2 atoms): 313 s on 16 vCPUs (AMD EPYC).", "search for an interface's structure with the learned potential PET-MAD, 4 runs (162 to 168 atoms): 797 to 1,258 s each on 32 vCPUs (AMD EPYC, Intel Xeon).", "first relaxation of a capacitor with the learned potential PET-MAD, 18 runs (198 to 240 atoms): 16 to 46 s each on 8 vCPUs (AMD EPYC, Intel Xeon).", "r²SCAN+rVV10 relaxation of a capacitor in VASP, with steps from PET-MAD, 19 runs (198 to 240 atoms): 1,757 to 7,402 s each on 32 vCPUs (AMD EPYC, Intel Xeon).", "r²SCAN+rVV10 single point of a capacitor in VASP, with Bader charges by critic2, 3 runs (234 to 240 atoms): 1,587 to 2,442 s each on 32 vCPUs (AMD EPYC, Intel Xeon).", "PBEsol, LDA, RPBE single points of a capacitor in VASP, 3 runs (234 to 240 atoms): 1,470 to 2,728 s each on 32 vCPUs (Intel Xeon).", "PBEsol single point of a capacitor in VASP, 3 runs (234 to 240 atoms): 2,299 to 2,792 s each on 32 vCPUs (AMD EPYC, Intel Xeon).", "r²SCAN+rVV10 single point of a capacitor with spin in VASP, 3 runs (234 to 240 atoms): 3,053 to 4,372 s each on 32 vCPUs (AMD EPYC).", "TASK single point of a capacitor in VASP, 3 runs (234 to 240 atoms): 2,051 to 2,265 s each on 32 vCPUs (AMD EPYC).", "r²SCAN+rVV10 band edges and Berry phase of a crystal that repeats the film's middle in VASP, 3 runs (12 atoms): 98 to 185 s each on 32 vCPUs (AMD EPYC, Intel Xeon).", "tighter r²SCAN+rVV10 single point of a capacitor with spin in VASP, 2 runs (234 to 240 atoms): 7,070 to 7,747 s each on 32 vCPUs (AMD EPYC)."]}